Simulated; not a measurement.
{"property": "how strain changes a hop's barrier", "host": "3C-SiC", "formula": "SiC", "defect": "an interstitial S", "symbol": "S_i", "method": "Plane-wave PAW DFT, in a supercell of 256 sites with one k-point away from Γ, Gaussian smearing of 0.01 eV and no symmetry, at 0 K and without vibrations, dispersion or spin–orbit coupling. The starts are the lowest form and the highest saddle of the lowest path for long-range travel that a search with elastic bands had found in r²SCAN, without strain and with an older build. r²SCAN relaxed the atoms to 0.005 eV/Å without strain, and to 0.01 at each strain of the series. The saddle, to twice those forces, came from a minimum-mode search that tested its curvature and order once but not its ends, and was mostly followed by relaxations across that mode and our own Newton steps along it. HSE06 and PBEsol each moved the atoms again, without strain. Each method has its own lattice and elastic constants, and its cutoff's middle is 450 eV in r²SCAN, 390 eV in HSE06 and 390 eV in PBEsol. Each relaxed cell was searched for lower electronic states. A strained one starts from the unstrained structure and magnetic order, so another form may come lower under strain. Dipoles come from the stress less the perfect supercell's, averaged over the defect's own symmetry.", "known_error": "This kind missed its check against measurements. The main methods missed five measured migration volumes, all small, by 93% of their mean size on average. Only one was in a host with a gap, germanium, where r²SCAN has the right sign but over twice the size. No saddle's anisotropy was checked. A migration volume can depend on the supercell's size, mostly in oxides and Ge. In r²SCAN a larger supercell changed 13 of 77 migration volumes by over 10% and 0.5 Å³, with a median of 19% among those. Ten of them were among the 32 in oxides, and two among the five in Ge.", "definitions": "Strain and stress are positive in tension. The conventional cell's a lies along x and its b in the plane of x and y, and tensors are listed as xx, yy, zz, yz, xz and xy. The elastic dipole is minus the formation energy's slope in the strain, with the atoms' chemical potentials fixed. The relaxation volume is that energy's slope in the pressure, where 1 Å³ is 6.24 meV/GPa. It's the crystal's change of volume at a fixed number of sites. An atom's listed neighbours are only its nearest, and may leave out bonds that are over about a tenth longer. The barrier is the saddle's energy over the lowest form's, which needn't lie beside it, and leaves out the defect's formation. The migration dipole is the saddle's less the mean over the lowest form's orientations, and a positive migration volume means that pressure raises the barrier. Under biaxial strain the crystal is a film on the named plane with a free face, and under uniaxial stress a bar along the named direction with free sides, both by linear elasticity. Slopes are for the printed orientation under each equivalent plane or direction. The series takes at each sign the one that lowers the energy most, as if the defect could turn, and does so for the form and the saddle separately, so it gives the easiest copy of this hop, which needn't be enough for long-range travel. The barrier's slopes hold only while a strain splits the lowest form's orientations by less than kT.", "notes": ["In the search its energy depended noticeably on the supercell's size.", "This charge needn't be the stable one at a given Fermi level."], "host_crystal": {"space_group": "F-43m", "a_b_c_Å": {"r²SCAN": [4.357, 4.357, 4.357], "HSE06": [4.349, 4.349, 4.349], "PBEsol": [4.356, 4.356, 4.356]}, "volume_per_atom_Å3": {"r²SCAN": 10.34, "HSE06": 10.28, "PBEsol": 10.33}, "bulk_modulus_GPa": {"r²SCAN": 226, "HSE06": 232, "PBEsol": 221}, "elastic_constants_in_r²SCAN_GPa": {"C11": 413, "C12": 133, "C44": 260}, "band_gap_eV": {"r²SCAN": 1.72, "HSE06": 2.22, "PBEsol": 1.24}, "gap_under_pressure_meV_per_GPa": {"r²SCAN": -2.8, "HSE06": -2.6, "PBEsol": -4.0}}, "lowest_form": {"charge": 0, "net_spin_μB": 0, "structure_in_r²SCAN": {"point_group_within_0.04_Å": "m", "in_words": "One S lies between the sites, with 1 C at 1.68 Å, 1 Si at 1.94 Å and 2 Si at 2.32 Å. One C has 1 S at 1.68 Å and 3 Si at 1.80 to 1.90 Å, and lies 0.64 Å from a site of C, which in the perfect crystal has 4 neighbours at a mean 1.89 Å. The host's other largest moves are Si by 0.72 Å.", "nearest_atoms_Å": ["C 0.11 -0.59 -0.59", "S -0.11 0.59 0.59", "Si -1.29 -1.39 -1.39", "Si 1.02 0.85 -1.42", "Si 1.02 -1.42 0.85", "Si -1.79 1.26 1.26"]}, "Bader_charges_and_volumes_in_r²SCAN": "S -0.86 e and 14.9 Å³; C -2.23 e and 12.9 Å³; the perfect host's C -2.89 e and 16.4 Å³; the perfect host's Si +2.89 e and 4.2 Å³", "elastic_dipole_eV": {"r²SCAN": [31.7, 23.3, 23.3, 14.2, -12.3, -12.3], "HSE06": [31.5, 23.2, 23.2, 14.0, -12.6, -12.6], "PBEsol": [29.4, 21.5, 21.5, 13.0, -11.6, -11.6]}, "relaxation_volume_Å3": {"r²SCAN": 18.5, "HSE06": 17.9, "PBEsol": 17.5}}, "saddle": {"charge": 0, "net_spin_μB": 0, "structure_in_r²SCAN": {"point_group_within_0.04_Å": "mm2", "in_words": "One S lies between the sites, with 1 Si at 1.91 Å and 2 C at 1.92 Å. One Si has 2 C at 1.76 Å and 1 S at 1.91 Å, and lies 0.73 Å from a site of Si, which in the perfect crystal has 4 neighbours at a mean 1.89 Å. The host's other largest moves are C by 0.42 Å and C by 0.42 Å.", "nearest_atoms_Å": ["Si 0.00 0.00 0.96", "S 0.00 0.00 -0.96", "C -1.17 -1.17 1.54", "C 1.17 1.17 1.54", "C 1.35 -1.35 -1.05", "C -1.35 1.35 -1.05"]}, "Bader_charges_and_volumes_in_r²SCAN": "S -0.88 e and 14.7 Å³; Si +2.81 e and 4.8 Å³", "elastic_dipole_eV": {"r²SCAN": [23.5, 23.5, 34.4, 0.0, 0.0, -12.7], "HSE06": [23.5, 23.5, 34.2, 0.0, 0.0, -12.5], "PBEsol": [22.1, 22.1, 31.3, 0.0, 0.0, -11.7]}, "relaxation_volume_Å3": {"r²SCAN": 19.2, "HSE06": 18.7, "PBEsol": 18.2}}, "hop": {"largest_moves_between_its_ends": "Si by (0.7, -0.7, 0.0) Å and S by (-0.6, 0.6, 0.0) Å", "barrier_eV": {"r²SCAN": 1.3, "HSE06": 1.41, "PBEsol": 1.19}, "migration_dipole_eV": {"r²SCAN": [-2.6, -2.6, 8.3, 0.0, 0.0, -12.7], "HSE06": [-2.5, -2.5, 8.2, 0.0, 0.0, -12.5], "PBEsol": [-2.0, -2.0, 7.1, 0.0, 0.0, -11.7]}, "migration_volume_Å3": {"r²SCAN": 0.7, "HSE06": 0.7, "PBEsol": 0.8}, "slopes_of_the_barrier": {"meV_per_%_of_biaxial_strain": {"(0 0 1)": {"r²SCAN": 105, "HSE06": 105, "PBEsol": 90}, "(0 1 0), (1 0 0)": {"r²SCAN": -74, "HSE06": -74, "PBEsol": -65}}, "meV_per_%_of_strain_under_uniaxial_stress": {"[1 1 0]": {"r²SCAN": 175, "HSE06": 174, "PBEsol": 158}, "[1 -1 0]": {"r²SCAN": -63, "HSE06": -62, "PBEsol": -63}, "[1 0 -1], [0 1 1], [0 1 -1], [1 0 1]": {"r²SCAN": -39, "HSE06": -39, "PBEsol": -35}}}, "classical_rates_with_an_assumed_prefactor_of_1e13_per_s": {"at_400_°C": {"log10_of_hops_per_s": {"r²SCAN": 3.3, "HSE06": 2.5, "PBEsol": 4.1}, "factor_at_1_GPa_of_pressure": {"r²SCAN": 0.92, "HSE06": 0.92, "PBEsol": 0.92}, "range_of_the_methods_in_decades": 1.6}, "at_1000_°C": {"log10_of_hops_per_s": {"r²SCAN": 7.9, "HSE06": 7.4, "PBEsol": 8.3}, "factor_at_1_GPa_of_pressure": {"r²SCAN": 0.96, "HSE06": 0.96, "PBEsol": 0.96}, "range_of_the_methods_in_decades": 0.9}}}, "agreement_of_the_methods": "Each of the defect's volumes and slopes has 3 methods. Of the 8 that aren't close to zero, they agree on every sign, and their range is a median 8% of the largest size.", "series_in_r²SCAN": {"hydrostatic_pressure": {"volume_change_%": [-1.5, 0.0, 1.5], "pressure_GPa": [3.5, 0.0, -3.29], "lowest_form": {"change_in_formation_energy_meV": [396, 0, -387], "mean_distance_from_S_to_its_1_nearest_C_Å": [1.672, 1.677, 1.681]}, "saddle": {"change_in_formation_energy_meV": [412, 0, -402], "mean_distance_from_S_to_its_1_nearest_Si_Å": [1.909, 1.913, 1.918]}, "barrier_eV": [1.315, 1.299, 1.284]}, "biaxial_strain_on_(0 0 1)_unless_another_is_named": {"strain_%": [-2.0, -1.0, 0.0, 1.0, 2.0], "stress_GPa": [-9.86, -4.76, 0.0, 4.44, 8.59], "volume_change_per_unit_strain": 1.35, "lowest_form": {"plane": ["(1 0 0)", "(1 0 0)", null, "(0 0 1)", "(0 0 1)"], "change_in_formation_energy_meV": [529, 263, 0, -401, -805], "mean_distance_from_S_to_its_1_nearest_C_Å": [1.667, 1.672, 1.677, 1.68, 1.684]}, "saddle": {"plane": ["(0 0 1)", "(0 0 1)", null, "(0 1 0)", "(0 1 0)"], "change_in_formation_energy_meV": [503, 250, 0, -429, -862], "mean_distance_from_S_to_its_1_nearest_Si_Å": [1.909, 1.911, 1.913, 1.918, 1.924]}, "barrier_eV": [1.273, 1.286, 1.299, 1.271, 1.242]}, "uniaxial_stress_along_[1 1 0]_unless_another_is_named": {"strain_%": [-1.0, 0.0, 1.0], "stress_GPa": [-5.02, 0.0, 4.75], "volume_change_per_unit_strain": 0.72, "lowest_form": {"direction": ["[0 1 -1]", null, "[1 -1 0]"], "change_in_formation_energy_meV": [4, 0, -329], "mean_distance_from_S_to_its_1_nearest_C_Å": [1.676, 1.677, 1.678]}, "saddle": {"direction": ["[1 1 0]", null, "[1 -1 0]"], "change_in_formation_energy_meV": [11, 0, -249], "mean_distance_from_S_to_its_1_nearest_Si_Å": [1.911, 1.913, 1.913]}, "barrier_eV": [1.306, 1.299, 1.379]}}, "run_times": ["r²SCAN relaxation and search for lower states of the perfect supercell, in the DFT code (256 atoms): 128 s on 8 vCPUs (AMD EPYC).", "r²SCAN relaxation and search for lower states, in the DFT code (257 atoms): 239 s on 8 vCPUs (Intel Xeon).", "r²SCAN relaxations and searches for lower states under strain of the perfect supercell, in the DFT code, 7 runs (256 atoms): 185 to 572 s each on 8 vCPUs (AMD EPYC).", "r²SCAN relaxations and searches for lower states under strain, in the DFT code (257 atoms): 1,518 s on 8 vCPUs (Intel Xeon).", "r²SCAN saddle search and search for lower states, in the DFT code (257 atoms): 827 s on 8 vCPUs (AMD EPYC).", "r²SCAN saddle searches and searches for lower states under strain, in the DFT code (257 atoms): 1,814 s on 8 vCPUs (AMD EPYC).", "HSE06 relaxation and search for lower states of the perfect supercell, in the DFT code (256 atoms): 32 s on one H200.", "HSE06 relaxation and search for lower states, in the DFT code (257 atoms): 28 s on one H100.", "HSE06 saddle search and search for lower states, in the DFT code (257 atoms): 28 s on one H100.", "PBEsol relaxation and search for lower states of the perfect supercell, in the DFT code (256 atoms): 73 s on 8 vCPUs (AMD EPYC).", "PBEsol relaxation and search for lower states, in the DFT code (257 atoms): 133 s on 8 vCPUs (AMD EPYC 9755).", "PBEsol saddle search and search for lower states, in the DFT code (257 atoms): 119 s on 8 vCPUs (AMD EPYC)."]}